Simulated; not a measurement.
{"formula": "Ca2Cu4SnGe3", "space_group": "P-4m2", "property": "band gap", "method": {"name": "HSE06, without phonons or spin–orbit coupling", "program": "dft", "known_error": "In our tests HSE06 closed several narrow gaps, of up to 0.3 eV, and an optical one of 0.75 eV. A zero can also be false where the real crystal has a lower symmetry."}, "values": {"band_gap_eV": 0.0, "band_gap_with_spin_orbit_eV": null}, "structure": {"cell": {"a": 4.176, "c": 10.411}, "sites": [["Ca", "2g", 0, 0.5, 0.2331], ["Cu", "1a", 0, 0, 0], ["Cu", "1b", 0.5, 0.5, 0], ["Cu", "2g", 0, 0.5, 0.647], ["Sn", "1c", 0.5, 0.5, 0.5], ["Ge", "1d", 0, 0, 0.5], ["Ge", "2g", 0, 0.5, 0.8754]], "relaxed_in": "r²SCAN", "starting_structure": "a calculated one from the Alexandria database"}, "ground_state": {"method": "r²SCAN", "program": "dft", "energy_above_hull_meV_per_atom": 47, "band_gap_eV": 0.0, "band_gap_with_spin_orbit_eV": 0.0, "magnetic_order": "none"}, "notes_on_the_results": {"notes": ["HSE06 with spin–orbit coupling wasn't run, since so plain a metal would have no gap with it either."]}, "run_times": {"this_property": ["HSE06 single point with band energies (10 atoms, 147 k-points, bands at 9 k-points): 59 s on 16 vCPUs (AMD EPYC)."]}}